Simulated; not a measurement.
{"material": "amorphous Si₀.₇Y₀.₃O₁.₈₅ on 4H-SiC", "family": "amorphous insulators on GaN and silicon carbide", "design": {"channel": "4H-SiC", "host": "Si", "guest": "Y", "share": 0.3, "nitrogen": 0}, "what": "band alignment of amorphous Si₀.₇Y₀.₃O₁.₈₅ on 4H-SiC(0001)", "method": "The line-up is the mean of 10 stacks in r²SCAN, and the insulator's edges are the median of 6 vibrating cells in dielectric-dependent PBE0. All were quenched with the learned potential PET-MAD. The channel's edges are HSE06's, with spin–orbit coupling. The code is our DFT code, but for the channel's lattice and spin–orbit shift and the permittivity, which are VASP's. The interfaces are abrupt, with no interlayer. A stack has a gap if r²SCAN gives it over 0.3 eV at its one k-point. The others are averaged in, and the barriers are unsound if they are the majority. The optical permittivity is from r²SCAN in VASP.", "check_against_measurements": {"summary": "Barriers for holes were compared with 18 photoemission values from three groups, mostly of simple oxides on GaN. A change of insulator within one group's values was 0.63 eV off, against 1.03 eV for predicting no change, but among the metal oxides alone it was hardly better than predicting no change. Barriers for electrons failed the same check (1.6 eV off, no better than no change), and oxynitrides, the interface's own dipole and the other properties are unchecked.", "properties": {"barrier for holes": {"bar": "missed, with an error in a change of 0.63 eV, where 0.5 was allowed and predicting no change gives 1.03", "least_change_taken_as_resolved": "0.65 eV"}}, "failed": {"barrier for electrons": "an error in a change of 1.63 eV, against a bar of 0.50 and 1.60 for predicting no change"}}, "known_limit": "Against 12 measured cases on GaN and SiC, ten of this method's conduction edges were within about 0.8 eV, as often high as low. MgO's was about 3 eV too low, and that of an oxide of Al and Ti 1.5 eV too high. So a change in the barrier for electrons between insulators was no better than predicting none.", "caveats": ["By our own rule, a cell is partly crystallised if its cations' strongest Bragg peak is over half a perfect crystal's. Glassy ones have 0.15 to 0.4 of it, and some lie between.", "The hybrid's gaps of these glasses can miss those of real films by about 2 eV either way. Silica's is 9.9 eV against a measured 8.9 (Afanas'ev and Stesmans, 2000), and MgO's barriers on GaN are 2.3 eV for holes and 0.1 for electrons, against a measured 1.2 and 2.8 (Supardan and colleagues, 2019)."], "against_photoemission": "This very pair wasn't compared. In the check's SiO₂ on 4H-SiC, the insulator's conduction edge over the channel's valence edge is 0.13 eV above one group's measured value, and the barrier for holes is 0.88 eV above one group's measured value. This design may miss by another amount.", "percent_of_stacks_with_a_gap": 100.0, "channel_gap_ev": 3.137, "values": {"electron_barrier_ev": 1.962, "hole_barrier_ev": 2.711, "insulator_gap_ev": 7.81, "density_g_cm3": 3.134, "optical_permittivity": 2.604}, "standard_errors_of_sampling": {"electron_barrier_ev": 0.155, "hole_barrier_ev": 0.14, "insulator_gap_ev": 0.133, "density_g_cm3": 0.021, "optical_permittivity": 0.009}, "partly_crystallised_but_counted_with_the_rest": {"stacks": "0 of 10", "cells_of_the_glass": "0 of 6"}, "definitions": "The barrier for holes is the channel's valence edge less the insulator's, and that for electrons is the insulator's conduction edge less the channel's. By our own rule, the glass's valence edge passes over one filled level for every 20 anions, which in oxides usually puts it 0.2 to 0.7 eV under the highest, and with nitrogen can put it further. Its conduction edge passes over up to as many empty levels that are spread over fewer than ten atoms.", "run_times": ["r²SCAN and HSE06 on the channel's crystal in our DFT code (8 atoms): 8 s on 16 vCPUs (Intel Xeon).", "melt, quench and vibrations of the glass with PET-MAD, 6 runs (114 atoms): 1,018 to 1,078 s each on 4 vCPUs (Intel Xeon).", "r²SCAN relaxation of the glass in our DFT code, 6 runs (114 atoms): 362 to 572 s each on 16 vCPUs (AMD EPYC, Intel Xeon).", "levels of the glass in our DFT code, once with HSE06 and twice with dielectric-dependent PBE0, 6 runs (114 atoms): 192 to 746 s each on 16 vCPUs (AMD EPYC, Intel Xeon).", "melt and quench of the insulator on the channel with PET-MAD, 10 runs (277 atoms): 970 to 1,846 s each on 16 vCPUs (AMD EPYC, Intel Xeon).", "r²SCAN relaxation of the stack in our DFT code, 10 runs (373 atoms): 137 to 242 s each on 16 vCPUs (AMD EPYC, Intel Xeon)."]}